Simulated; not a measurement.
{"formula": "Ca2LaMg2In2", "space_group": "R-3m", "property": "magnetic ground state among collinear orders", "method": {"name": "r²SCAN", "program": "dft", "known_error": "On metals with no moment on V to Ni or in an f shell in our tests, it told rightly whether a magnet has a net moment or is an antiferromagnet in 4 of 7, gave moments to 7 of 18 that have no magnetic order, and made weak magnets' moments several times too large. Its competing phases and elements may have used any of our builds. Put on one zero, their energies agreed within 0.13 meV per atom in nine of ten, but about one magnetic run in fifty ended in another state."}, "notes": ["The moments are spins alone, and a site's is that within a sphere whose radius is about 0.4 of its atom's shortest bond.", "The polarisation is averaged over about 0.1 eV.", "r²SCAN can give a metal moments that are too large, or that the real one lacks, and can choose the wrong order."], "caution": "Some of these results are doubtful; see the notes after them.", "structure": {"cell": {"a": 5.045, "c": 28.389}, "sites": [["Ca", "6c", 0, 0, 0.1304], ["La", "3a", 0, 0, 0], ["Mg", "6c", 0, 0, 0.4007], ["In", "6c", 0, 0, 0.2609]], "relaxed_in": "r²SCAN", "starting_structure": "a calculated one from the Alexandria database"}, "values": {"magnetic_order": "ferromagnetic", "kind_of_order_is_decided_in_this_method": true, "net_moment_μB_per_formula_unit": 0.75, "magnetisation_T": 0.042, "site_moments_μB": {"Ca": 0.06, "La": 0.14}, "spin_polarisation_at_fermi_level_percent": 46, "list_of_orders": [{"order": "parallel spins", "energy_meV_per_magnetic_atom": 0}, {"order": "no moments", "energy_meV_per_magnetic_atom": 33}]}, "ground_state": {"method": "r²SCAN", "program": "dft", "energy_above_hull_meV_per_atom": 56}, "notes_on_the_results": {"notes": ["By their coarse meshes of k-points, the list's energies can be several meV off.", "This is the lowest state found from five collinear starts. The list's distances and energies, per La, are from rougher runs with fewer k-points, on the structure relaxed from parallel spins. With the full k-points, and relaxed only where that promised a gain, the best other state lies 28 meV per La higher. Most of the moment lies outside the spheres of the atoms that count as magnetic, so these energies aren't couplings between those atoms' spins."]}}